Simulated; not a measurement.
{"formula": "InVF3", "space_group": "C2/m", "property": "magnetic ordering temperature, exchange couplings and magnons", "method": {"name": "r²SCAN+U+rVV10 (U = 1 eV on V) fit to collinear orders' energies, with a classical Monte Carlo", "program": "The DFT code and UppASD 6.0.2", "known_error": "On oxides and fluorides with a U it was mostly too low, and came within a quarter of the measured ordering temperature for 7 of 9 in our first test but only 1 of 11 in a second, where it gave 0.1 to 2 times the measured one, and it was far too high for a ferromagnetic iodide."}, "notes": ["The couplings are from the energies of collinear orders, with the relaxed crystal held. 15 runs were made, in cells of up to 20 atoms. The k-meshes have 32 to 64 points.", "The Curie–Weiss temperature is much rougher than an ordering temperature, and can have the wrong sign where couplings compete.", "A coupling's neighbours are the number of such pairs that an atom of its first site has, on average.", "With the same couplings, quantum spins S would have mean-field and Curie–Weiss temperatures (S + 1)/S times as large as these classical ones.", "With a U the couplings and magnons may still be too strong. Classical spins order too low, which can hide that in the temperature.", "The remaining notes are on the crystal's structure and ground state.", "In our tests on five chlorides and bromides, the gap in r²SCAN with a U was up to 1.5 eV too narrow. We have tested no fluoride, whose gap may be several eV too narrow.", "r²SCAN+U+rVV10 can choose the wrong magnetic order, or give one to a crystal that really has none."], "caution": "Some of these results are doubtful; see the notes after them.", "structure": {"cell": {"a": 9.675, "b": 4.147, "c": 8.734, "beta": 108.85}, "sites": [["In", "4i", 0.1464, 0, 0.3537], ["V", "4i", 0.3696, 0, 0.0603], ["F", "4i", 0.1411, 0, 0.9527], ["F", "4i", 0.3408, 0, 0.2776], ["F", "4i", 0.4044, 0, 0.8349]], "relaxed_in": "r²SCAN+U+rVV10 (U = 1 eV on V)", "starting_structure": "a calculated one from the Alexandria database"}, "values": {"neel_temperature_K": 90, "mean_field_temperature_K": 303, "curie_weiss_temperature_K": -360, "model_keeps_the_order": true, "magnon_bandwidth_meV": 54, "fastest_magnon_speed_km_per_s": 20, "mean_spins_with_what_they_induce_μB": {"V": 3.0}, "chief_couplings": [{"pair": "V–V", "distance_Å": 3.03, "neighbours": 1, "spins": "opposed", "J_meV": -29.7}, {"pair": "V–V", "distance_Å": 3.03, "neighbours": 2, "spins": "opposed", "J_meV": -28.0}, {"pair": "V–V", "distance_Å": 4.15, "neighbours": 2, "spins": "parallel", "J_meV": -3.5}, {"pair": "V–V", "distance_Å": 5.26, "neighbours": 4, "spins": "parallel", "J_meV": -0.08}]}, "ground_state": {"method": "r²SCAN+U+rVV10", "program": "dft", "energy_above_hull_meV_per_atom": 100, "magnetic_order": "antiferromagnetic"}, "notes_on_the_results": {"notes": ["They are fitted to E = −Σ J e·e over pairs of unit vectors, so a positive J favours parallel spins. There are 6 couplings, out to 7.3 Å, which take in those of longer bonds. Of the couplings, 2 are too small to tell from none, and taken as none. The fit has no separate term for 2 bonds within that reach, the shortest at 6.60 Å, so their couplings are either missing or taken in by others. The fit misses the energies by 0.02 meV per spin, where those energies span 86 meV per spin.", "All of one atom's couplings add up to: V +78.4 meV. In such a sum each counts as positive where it favours this order. In the model, parallel spins lie 86 meV per spin above this order, with the structure held.", "In the model this order is stable against every small turn, so no spiral, canting or other order lies lower.", "In one direction its order has next to no stiffness, since its layers or chains are hardly coupled or since couplings cancel, and a lone layer or chain of such spins never quite orders. So the Monte Carlo's figure is only an estimate: the temperature at which the order spreads across the finite sample that was simulated, or across one of its layers. Whether and where the real crystal orders would depend on its anisotropy and on quantum fluctuations, which are left out.", "The magnons are from linear spin-wave theory without anisotropy. The long waves' speed in the slowest direction couldn't be settled.", "The remaining notes are on the crystal's structure and ground state.", "The crystal's relaxation moved far from the starting structure.", "Another structure of this formula, one from Alexandria in space group Pm-3m, lies 40 meV per atom below the crystal."]}, "run_times": {"this_property": ["r²SCAN+U+rVV10 single point, 2 runs (10 atoms, 64 k-points, spin-polarised): 12 to 16 s each on 4 vCPUs (AMD EPYC).", "r²SCAN+U+rVV10 single point, 13 runs (20 atoms, spin-polarised): from 7 s to 10 s (both of those: 32 k-points) on 16 vCPUs (AMD EPYC), summing to 1.9 min.", "UppASD, classical Heisenberg Monte Carlo temperature scan with the model's ground state and spin waves (2 spins and 9 couplings per cell, supercells of some thousands of spins): 32 s on 16 vCPUs (AMD EPYC).", "Together these used 40 vCPU-minutes."]}}